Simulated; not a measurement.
{"formula": "KAmW4O12", "space_group": "P4/mmm", "property": "band gap", "method": {"name": "HSE06, without phonons or spin–orbit coupling", "program": "dft", "known_error": "In our tests HSE06 left no gap in two magnets that are measured to have one of about 1 eV or more."}, "notes": ["The calculation keeps the crystal's symmetry, so it could miss a gap that needs orbitals or charges to order, or atoms to pair.", "Spin–orbit coupling, which is left out, can open a gap in a partly filled 4d or 5d shell.", "The remaining notes are on the crystal's structure and ground state.", "Nearly all the compounds of Am from which the hull is built are copies of like elements' compounds, so a missing competing phase is likelier than usual.", "A partly filled 5f shell has several states in r²SCAN, and a calculation can end in one that is up to 0.1 eV per atom above the lowest, with another gap and another ranking of the magnetic orders. In our tests against measurement, r²SCAN bound trivalent americium too weakly, by about 0.8 eV for each Am atom, and tetravalent by 0.4. So it can make americium divalent where it really isn't.", "The ground state's moments on americium are the spins alone, without the orbital moments that spin–orbit coupling brings. In trivalent americium, the usual kind, the orbital moment cancels the spin, so americium may really have no moment.", "r²SCAN puts the filled 5f levels of americium too high and the empty ones too low, which can close a gap.", "r²SCAN+U can choose the wrong magnetic order, or give one to a crystal that really has none."], "caution": "The crystal's structure or ground state is in some doubt; see the notes after the results.", "structure": {"cell": {"a": 5.486, "c": 7.758}, "sites": [["K", "1a", 0, 0, 0], ["Am", "1d", 0.5, 0.5, 0.5], ["W", "4i", 0, 0.5, 0.2477], ["O", "2e", 0, 0.5, 0.5], ["O", "2f", 0, 0.5, 0], ["O", "8r", 0.2532, 0.2532, 0.2536]], "relaxed_in": "r²SCAN+U (U = 3 eV on W)", "starting_structure": "a guess, made by putting other elements into another crystal's structure, with its cell estimated from like compounds, by learned potentials and a fit to DFT's volumes"}, "values": {"band_gap_eV": 0.0, "sizes_of_the_largest_moments_within_atomic_spheres_μB": {"Am": 6.17}}, "ground_state": {"method": "r²SCAN+U", "program": "dft", "energy_above_hull_meV_per_atom": 60, "band_gap_eV": 0.0, "band_gap_with_spin_orbit_eV": 0.0, "magnetic_order": "antiferromagnetic"}, "notes_on_the_results": {"notes": ["The remaining notes are on the crystal's structure and ground state.", "In its magnetic order, a distortion shifts atoms by up to 0.02 Å, which is averaged out in the structure that is given.", "The crystal comes out as a metal with its U, which suits insulators: a U favours moments, and an order of charges or orbitals that would open a gap can be missed.", "Spin–orbit coupling takes the ground state's density of states at the Fermi level from 0.18 to 0.34 per eV per atom."]}, "run_times": {"this_property": ["HSE06 single point with band energies, 2 runs (72 atoms, 6 k-points, bands at 3 k-points, spin-polarised): 41 to 49 min each on 32 vCPUs (Intel Xeon).", "PBEsol+U single point, 4 runs (72 atoms, 4 k-points, spin-polarised): 5.4 to 7.4 min each on 4 vCPUs (Intel Xeon), summing to 25 min.", "PBEsol+U single point (72 atoms, 4 k-points, spin-polarised): 2.5 min on 16 vCPUs (Intel Xeon).", "PBEsol+U search for the lowest filling of the orbitals (72 atoms, 4 k-points, spin-polarised, light settings): 9.8 min on 16 vCPUs (Intel Xeon).", "Together these used 53 vCPU-hours."]}}